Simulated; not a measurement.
{"formula": "LiAcSbH", "space_group": "P3m1", "property": "band gap", "method": {"name": "HSE06, without phonons or spin–orbit coupling, but for the values that name the coupling", "program": "dft", "known_error": "In our tests on 150 semiconductors to which it gave 1 to 4 eV, HSE06 missed the measured gap by 0.3 eV on average, and was up to about 1 eV too narrow in ionic ones."}, "notes": ["The change that spin–orbit coupling makes to the gap is from HSE06 made self-consistent with it.", "In our tests on 16 gaps under 4 eV, HSE06 with the coupling was 0.2 eV narrower than measured on average, and it can be 1 eV narrower in an ionic crystal."], "values": {"band_gap_eV": 1.97, "gap_type": "direct", "valence_top_at": "Γ", "conduction_bottom_at": "Γ", "least_direct_gap_eV": 1.97, "band_gap_with_spin_orbit_eV": 1.89, "least_direct_gap_with_spin_orbit_eV": 1.89}, "structure": {"cell": {"a": 4.598, "c": 4.644}, "sites": [["Li", "1a", 0, 0, 0], ["Ac", "1b", "1/3", "2/3", 0.4608], ["Sb", "1c", "2/3", "1/3", 0.951], ["H", "1a", 0, 0, 0.4292]], "relaxed_in": "r²SCAN", "starting_structure": "a calculated one from the Alexandria database"}, "ground_state": {"method": "r²SCAN", "program": "dft", "energy_above_hull_meV_per_atom": 0, "band_gap_eV": 1.77, "band_gap_with_spin_orbit_eV": 1.71, "magnetic_order": "none"}, "run_times": {"this_property": ["HSE06 single point with band energies (4 atoms, 5×5×5 k-mesh, bands at 5 k-points): 16 s on 16 vCPUs (AMD EPYC).", "HSE06 single point (4 atoms, 4×4×4 k-mesh): 7 s on 16 vCPUs (AMD EPYC).", "HSE06+SOC single point (4 atoms, 4×4×4 k-mesh): 70 s on 16 vCPUs (AMD EPYC).", "Together these used 25 vCPU-minutes."]}}